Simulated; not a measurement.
{"formula": "CuZn2GaSe4", "space_group": "I-42m", "property": "large polarons", "method": {"name": "r²SCAN, by Fröhlich's model and Feynman's solution of it, from the band masses, the Born charges and the vibrations at Γ", "program": "dft", "known_error": "In our tests on six simple semiconductors and halides, the electrons' coupling lay within 20% of the value that follows from measurements in five (listed by Devreese, arXiv:cond-mat/0004497) and was half of it in CuCl (whose measured phonon we took from memory), and holes, edges of d or f bands and compounds of Pb, Bi or Po weren't tested."}, "notes": ["Spin–orbit coupling is left out. Where an edge is made of the levels of Se, other than s levels, it can change that carrier's mass severalfold, and the other values change with the mass.", "Masses are in electron masses, at the polar phonons' energy from each band edge, and α is the Fröhlich coupling. The model leaves out short-range forces, which can trap a carrier whatever its α.", "The remaining notes are on the crystal's structure and ground state.", "r²SCAN puts Cu's and Ag's filled d levels too high, so such a compound's gap is typically 0.6 to 1.1 eV too narrow, and can close."], "caution": "Some of these results are doubtful; see the notes after them.", "values": {"electron_frohlich_coupling": 0.24, "electron_polaron_binding_meV": 7.2, "electron_polaron_mass_m_e": 0.12, "hole_frohlich_coupling": 0.562, "hole_polaron_binding_meV": 17, "hole_polaron_mass_m_e": 0.72, "mean_longitudinal_polar_phonon_meV": 30}, "structure": {"cell": {"a": 5.64, "c": 11.201}, "sites": [["Cu", "2a", 0, 0, 0], ["Zn", "4d", 0, 0.5, 0.25], ["Ga", "2b", 0, 0, 0.5], ["Se", "8i", 0.2492, 0.2492, 0.1225]], "relaxed_in": "r²SCAN", "starting_structure": "a calculated one from the Materials Project"}, "ground_state": {"method": "r²SCAN", "program": "dft", "energy_above_hull_meV_per_atom": 4, "magnetic_order": "none"}, "notes_on_the_results": {"notes": ["ε∞ is 7.69 and ε₀ is 10.4, and 1/ε∞ − 1/ε₀, as a mean over directions, is 0.0340. The longitudinal polar modes that screen most lie at about 30 meV.", "Electrons, at Γ: the conductivity mass is 0.11, and α uses ⟨√m⟩² = 0.11. Summed over the polar modes, α is 0.24, and with a mean phonon of 30 meV the length √(ħ/2mω) is 34.5 Å. The polaron is bound by 7.2 meV, and its mass is 0.12.", "Holes, at Γ: the conductivity mass is 0.65, and α uses ⟨√m⟩² = 0.60. Summed over the polar modes, α is 0.56, and with a mean phonon of 30 meV the length √(ħ/2mω) is 14.6 Å. The polaron is bound by 16.8 meV, and its mass is 0.72. With the band's anisotropy, the coupling adds to the polaron's mass, to first order, as α = 0.63 would in a round band. By direction and band, the masses run from about 0.14 to 0.94 or more, so one mass stands for them only roughly.", "Each band within 0.12 eV of an edge is calculated out to 0.4 Å⁻¹ from it, and interpolated smoothly between the calculated directions. The conductivity mass is from the carriers' mean squared speed in those bands, by Boltzmann's weights. Their kT is set to two fifths of the phonons' energy, so that a parabolic band's current would be carried at that energy.", "For the coupling and the range of masses, a band is taken as a parabola in each direction, which understates α and the polaron's mass where it flattens further out. Where it doesn't reach the phonons' energy, the parabola is fitted where it comes nearest to that, and is rough. In the coupling, a split-off band counts by its Boltzmann factor at 300 K, or is left out if it's over 0.04 eV away and flat in some direction. A polaron's mass is the conductivity mass times the factor that Feynman's whole solution gives for the ellipsoid that best fits its band.", "With so narrow a calculated gap, ε∞ and a light band's mass can be far off, and the polarons' values with them."]}, "run_times": {"this_property": ["r²SCAN DFPT Γ-point phonons, permittivity and Born charges with their ground state (8 atoms, 147 k-points, 256-point k-mesh for the field's response in a reduced basis): 5.0 min on 16 vCPUs (AMD EPYC).", "r²SCAN DFPT permittivity and Born charges with their ground state (8 atoms, 600 k-points, 1,152-point k-mesh for the field's response in a reduced basis): 11 min on 16 vCPUs (AMD EPYC).", "r²SCAN single point with band energies (8 atoms, 75 k-points, bands at 49 k-points): 29 s on 4 vCPUs (AMD EPYC).", "Together these used 4.3 vCPU-hours."]}}